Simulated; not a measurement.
{"formula": "Na2Tl2OsO6", "space_group": "C2/m", "property": "refractive index and optical absorption", "method": {"name": "r²SCAN by independent particles, moved to HSE06's gap, without excitons, local fields, phonons or spin–orbit coupling", "program": "dft", "known_error": "In our tests on 54 crystals with direct gaps over 1.2 eV, it missed the refractive index measured below the gap by 3% on average, while Abbe numbers were about a quarter too high, and absorption near the edge was often only half the measured."}, "notes": ["If p, d or f levels of Tl and Os form a band edge, spin–orbit coupling mixes them, which can shrink the spread between polarisations.", "The onsets share the error of HSE06's gap. In our tests on 13 compounds of Ru, Rh or Os without moments, to which it gave under 2.3 eV, HSE06's gap was always wider than the measured one, by 0.35 eV on average.", "Coordinates of k are in the reciprocal axes of the conventional cell.", "The remaining notes are on the crystal's structure and ground state.", "The ground state's two gaps alone don't show whether spin–orbit coupling has inverted the bands."], "caution": "Some of these results are doubtful; see the notes after them.", "values": {"refractive_index_at_long_wavelengths": 3.73, "electronic_permittivity": 15.7, "refractive_index_at_589_nm": 2.15, "refractive_index_at_589_nm_by_polarisation": {"along c": 0.75, "along b": 2.96, "perpendicular to the bc plane": 2.74}, "birefringence_at_long_wavelengths": 3.068, "birefringence_at_589_nm": 2.205, "abbe_number": null, "onset_of_direct_absorption_at_1_per_μm_eV": 0.48, "onset_above_band_gap_eV": 0.16, "onset_of_direct_absorption_at_10_per_μm_eV": 0.91, "direct_absorption_at_589_nm_per_μm": 30, "efficiency_of_an_ideal_solar_cell_0.5_μm_thick_by_direct_absorption_percent": 5.5}, "structure": {"cell": {"a": 5.852, "b": 9.766, "c": 6.213, "beta": 105.82}, "sites": [["Na", "4g", 0, 0.3412, 0], ["Tl", "4h", 0, 0.1732, 0.5], ["Os", "2a", 0, 0, 0], ["O", "4i", 0.1972, 0, 0.801], ["O", "8j", 0.1862, 0.1349, 0.1714]], "relaxed_in": "r²SCAN", "starting_structure": "a calculated one from the Alexandria database"}, "ground_state": {"method": "r²SCAN", "program": "dft", "energy_above_hull_meV_per_atom": 35, "magnetic_order": "none"}, "notes_on_the_results": {"notes": ["Every transition is moved up by 0.20 eV, which makes the least direct gap 0.45 eV, as in HSE06. The band gap in HSE06 is 0.32 eV, and without phonons nothing is absorbed between the two.", "The transition across r²SCAN's least direct gap, at the zone-boundary point k = (0, 1, 0.5), is allowed: its Kane energy 2|p|²/m is 1.52 eV, as a mean over polarisations.", "Some polarisation reaches 1 per μm at 0.45 eV, and at 1.07 eV all of them do, a spread of 0.62 eV. The first polarisation lies at 9° from c and the last perpendicular to the bc plane, 82° apart.", "Up to 7 eV, the mean ε₂, smoothed by 0.1 eV, has peaks of 18 at 1.3 eV, 7.1 at 3.3 eV and 3.8 at 4.9 eV.", "Light of 589 nm lies above the direct gap, so the index there is the real part of a complex one, which we haven't tested and which can change fast with the wavelength. The mean index doesn't rise from 656 nm to 486, where it is 2.25 and 2.18, so it has no Abbe number.", "The mean indices, the absorption, its onsets and the efficiency are from n and k averaged over the three principal polarisations, whose permittivities are the eigenvalues of the complex tensor. The electronic permittivity is the mean of those eigenvalues in the static limit, and so needn't be the mean index squared. At 589 nm the three polarisations have indices of 0.75, 2.74 and 2.96, and coefficients 4πk/λ of 60, 3.5 and 26 per μm. The onsets that are given for single polarisations are for linear ones, which needn't be these. Where the polarisations differ much, a real film or powder can be far from their mean, depending on its grains' size and orientation. For the first polarisation, ε₁ is negative, and a flat face would reflect 73% of the light, so the coefficient says how fast light dies away inside the crystal, and not how much of a beam is absorbed. Strong transitions at lower photon energies push at least one polarisation's ε₁ near or below zero there. Local fields and those transitions' lifetimes would move and weaken that resonance, so the values at this wavelength are only rough.", "Sunlight (AM1.5G) offers 68.7 mA/cm² above the band gap of 0.32 eV, of which a film 500 nm thick on a mirror, with no reflection at its front, absorbs 66.2 by direct transitions. With only the radiative loss of a perfect absorber with that gap, a film's efficiency would be 5.5%.", "Where absorption is strong near so narrow a direct gap, a small error in that gap changes the index greatly, even at long wavelengths. So the index, the permittivity and any birefringence may be far off.", "Spin–orbit coupling, which is left out, narrows the least direct gap by 0.10 eV, and may move the onsets by as much. A solar cell's efficiency could be far from this one.", "Spin–orbit coupling may invert these bands, which would make this spectrum's edge false.", "The remaining notes are on the crystal's structure and ground state.", "In r²SCAN, a gap as narrow as this crystal's is often half the real one, or less."]}, "run_times": {"this_property": ["HSE06 single point with band energies, 2 runs (11 atoms, 100 k-points): 14 s (bands at 5 k-points) and 43 s (bands at 7 k-points) on 16 vCPUs.", "HSE06 single point (11 atoms, 100 k-points): 12 s on 16 vCPUs (AMD EPYC).", "r²SCAN single point with independent-particle optics (11 atoms, 192 k-points, 89 bands, k·p interpolation between the k-points): 73 s on 4 vCPUs (Intel Xeon).", "r²SCAN single point with independent-particle optics (11 atoms, 192 k-points, 1 k-point for the optics, 19 empty bands): 27 s on 4 vCPUs (Intel Xeon).", "Together these used 25 vCPU-minutes."]}}